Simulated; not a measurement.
{"formula": "Zr8C2O", "space_group": "C2/m", "property": "orbital make-up of the electronic states", "method": {"name": "r²SCAN, with Löwdin's projections of the states", "program": "our DFT code", "known_error": "In our tests on 61 crystals, our DFT code and VASP agreed within 0.05 eV on a centre and 1 point on a share nine times in ten, but another choice of orbitals often changes a share by 10 to 60% of itself, and typically moves a centre by 0.1 eV, or by 0.3 for an early metal's d and 0.7 for a metal's p."}, "notes": ["Our DFT code projects the states on free atoms' orbitals, made orthogonal by Löwdin's method, and our own script averages over energy, so counts and shares are approximate.", "A shell's centre is the mean energy of the middle 80% of its filled states, over all its element's atoms, and its marks are the means around their 10% and 90% points. Its count includes its share of the bonds, so a formally empty shell has one too.", "What a shell has below the lowest energy that is counted, as in the 2s bands of N, O and F, is left out, so its count can be short.", "Energies are from the Fermi level, and states are counted down to −12 eV. A shell may have gaps between its marks, so its centre is a mean and needn't be a level. Weight in a distant band can pull a mark far out, and the centre too.", "Densities of states are of both spins, and are converged to about 5%, except beside narrow peaks and in dips. Those at the Fermi level are averaged over about 0.1 eV, so beside a steep edge they take in its tail.", "The rest of the states lies in shells that aren't named, such as most elements' outer s, or in no orbital, as between the atoms. Most metals' empty p shells aren't projected on, so their neighbours' counts and shares take in part of that weight."], "values": {"filled_shells": {"Zr 4d": {"electrons_per_atom": 2.9, "centre_eV": -1.62, "lower_mark_eV": -5.1, "upper_mark_eV": -0.4}, "C 2p": {"electrons_per_atom": 3.3, "centre_eV": -2.94, "lower_mark_eV": -4.1, "upper_mark_eV": -1.3}, "O 2p": {"electrons_per_atom": 4.9, "centre_eV": -6.87, "lower_mark_eV": -7.0, "upper_mark_eV": -5.4}}, "states_at_the_fermi_level_per_eV_per_atom": 0.48, "mean_states_per_eV_per_atom_in_ranges_from_the_fermi_level": {"−1.5 to 0 eV": 0.98, "−0.3 to 0 eV": 0.62, "0 to 0.3 eV": 0.59, "0 to 1.5 eV": 0.57}, "shares_at_the_fermi_level_percent": {"Zr 4d": 81, "C 2p": 3, "O 2p": 1, "the rest": 15}, "states_at_the_fermi_level_per_eV_per_atom_of_its_element": {"Zr 4d": 0.53, "C 2p": 0.088, "O 2p": 0.039}}, "structure": {"cell": {"a": 10.444, "b": 7.742, "c": 4.939, "beta": 90.83}, "sites": [["Zr", "4i", 0.1753, 0, 0.7391], ["Zr", "4i", 0.3918, 0, 0.2471], ["Zr", "8j", 0.1038, 0.2113, 0.2408], ["C", "4i", 0.3864, 0, 0.7444], ["O", "2a", 0, 0, 0]], "relaxed_in": "r²SCAN", "starting_structure": "a calculated one from the Alexandria database"}, "ground_state": {"method": "r²SCAN", "program": "our DFT code", "energy_above_hull_meV_per_atom": 62, "magnetic_order": "none"}, "notes_on_the_results": {"notes": ["Within 1.5 eV of the Fermi level the density of states, per eV and atom and averaged over about 0.1 eV, is highest (1.18) at −0.85 eV. It stays above half of that from −1.63 to −0.18 eV, which reaches beyond those 1.5 eV. Within 1.5 eV of the Fermi level it is lowest (0.39) at +0.75 eV."]}, "run_times": {"this_property": ["Our DFT code, r²SCAN single point with density of states (11 atoms, 252 k-points, 1,573-point k-mesh for the density of states): 27 s on 16 vCPUs (AMD EPYC)."]}}